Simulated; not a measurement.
{"formula": "Na2CaNbF8", "space_group": "I-4m2", "property": "band gap", "method": {"name": "HSE06, without phonons or spin–orbit coupling", "program": "dft", "known_error": "In our one test on a magnet of a 4d or 5d metal HSE06's gap was about 2 eV wider than the measured one, and in 44 magnetic insulators of 3d metals it missed by 0.7 eV on average."}, "notes": ["The least direct gap is taken within one spin.", "HSE06's band edges were sought on its k-mesh, at points where the ground state's bands lie at or near their edges, and where its own levels pointed to a narrower gap. So a place that symmetry doesn't fix is usually taken from those bands, and is only rough.", "An atomic sphere holds only a third to three quarters of a 4d or 5d ion's spin.", "Coordinates of k are in the reciprocal axes of the conventional cell.", "The remaining notes are on the crystal's structure and ground state.", "r²SCAN can choose the wrong magnetic order, or give one to a crystal that really has none."], "caution": "The crystal's structure or ground state is in some doubt; see the notes after the results.", "values": {"band_gap_eV": 2.11, "gap_type": "indirect", "valence_top_at": "zone-boundary point k = (0.5, 0.5, 0)", "conduction_bottom_at": "zone-boundary point k = (0, 0, 1)", "least_direct_gap_eV": 2.19, "least_direct_gap_at": "near k = (0.61, 0, 0)", "sizes_of_the_largest_moments_within_atomic_spheres_μB": {"Nb": 0.57}}, "structure": {"cell": {"a": 5.316, "c": 10.432}, "sites": [["Na", "2a", 0, 0, 0], ["Na", "2c", 0, 0.5, 0.25], ["Ca", "2b", 0, 0, 0.5], ["Nb", "2d", 0, 0.5, 0.75], ["F", "16j", 0.2273, 0.2689, 0.6337]], "relaxed_in": "r²SCAN", "starting_structure": "a calculated one from the Alexandria database"}, "ground_state": {"method": "r²SCAN", "program": "dft", "energy_above_hull_meV_per_atom": 34, "band_gap_eV": 0.5, "magnetic_order": "ferromagnetic", "kind_of_order_is_decided_in_this_method": false}, "notes_on_the_results": {"notes": ["Both edges belong to the majority spin.", "The remaining notes are on the crystal's structure and ground state.", "The magnetic order is undecided, since the lowest states are too close to rank with confidence.", "The gap depends on the order: in r²SCAN and on the same k-points, another state, with opposed spins and no net moment, has a gap that is 0.07 eV wider.", "A distortion to a lower symmetry strains the crystal by up to 0.3% and shifts atoms by up to 0.02 Å, which is averaged out in the structure that is given."]}, "run_times": {"this_property": ["HSE06 single point with band energies (12 atoms, 48 k-points, bands at 5 k-points, spin-polarised): 80 s on 16 vCPUs (Intel Xeon)."]}}